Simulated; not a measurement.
{"formula": "Tl2CePuSe4", "space_group": "P2/m", "property": "band gap", "method": {"name": "HSE06, without phonons or spin–orbit coupling", "program": "dft", "known_error": "We have no test on such magnets, and in our tests on four magnetic dioxides of actinides HSE06 missed the measured gap by 0.3 eV on average."}, "notes": ["The least direct gap is taken within one spin.", "Spin–orbit coupling, which is left out, may narrow this gap.", "In our tests on 202 insulators with thallium, it took 0.15 eV off the gap in the median, and up to 1.0.", "HSE06 with spin–orbit coupling isn't set up here for magnets.", "Coordinates of k are in the reciprocal axes of the conventional cell.", "The remaining notes are on the crystal's structure and ground state.", "r²SCAN leaves the 4f electron of trivalent Ce at the Fermi level, which can make an insulator a metal. A partly filled 4f shell has several states in r²SCAN, and a calculation can end in one that is up to 0.1 eV per atom above the lowest.", "A partly filled 5f shell has several states in r²SCAN, and a calculation can end in one that is up to 0.1 eV per atom above the lowest, with another gap and another ranking of the magnetic orders.", "r²SCAN puts the filled 5f levels of plutonium too high and the empty ones too low, so the real gap may be much wider than r²SCAN's.", "r²SCAN+rVV10 can choose the wrong magnetic order, or give one to a crystal that really has none."], "caution": "The crystal's structure or ground state is in some doubt; see the notes after the results.", "structure": {"cell": {"a": 7.46, "b": 4.287, "c": 8.004, "beta": 108.01}, "sites": [["Tl", "1a", 0, 0, 0], ["Tl", "1e", 0.5, 0.5, 0], ["Ce", "1f", 0, 0.5, 0.5], ["Pu", "1g", 0.5, 0, 0.5], ["Se", "2m", 0.2408, 0, 0.712], ["Se", "2n", 0.2672, 0.5, 0.2906]], "relaxed_in": "r²SCAN+rVV10", "starting_structure": "a calculated one from the Alexandria database"}, "values": {"band_gap_eV": 1.96, "gap_type": "between opposite spins", "valence_top_at": "zone-boundary point k = (0, 0, 0.5)", "conduction_bottom_at": "zone-boundary point k = (0.5, 0.5, −0.5)", "least_direct_gap_eV": 2.2, "least_direct_gap_at": "zone-boundary point k = (0, 0, 0.5)", "band_gap_with_spin_orbit_eV": null}, "ground_state": {"method": "r²SCAN+rVV10", "program": "dft", "energy_above_hull_meV_per_atom": 0, "band_gap_eV": 0.29, "band_gap_with_spin_orbit_eV": null, "magnetic_order": "ferromagnetic", "kind_of_order_is_decided_in_this_method": false}, "notes_on_the_results": {"notes": ["The valence top is in the minority spin, and the conduction bottom in the other.", "HSE06 was started in more than one way, since it can stay in whichever state of an open shell it begins with.", "The run that is given began from a filling of the orbitals that a search in PBEsol+U had found, with a U on the d or f orbitals in its semilocal first stage alone.", "It ends 0.7 meV per atom below the state that HSE06 reaches from r²SCAN+rVV10's moments alone, on the same structure.", "The remaining notes are on the crystal's structure and ground state.", "The ground state's moments on plutonium are the spins alone, without the orbital moments that spin–orbit coupling brings. The real moments on plutonium, and their order, may be quite different, or they may vanish.", "The magnetic order is undecided, since the states that were compared may fill their orbitals differently.", "The electrons can settle in several states here, whose bands differ. The runs for r²SCAN+rVV10's bands were checked against the state that gives the energy, by their energy and their gap on its k-mesh. None of the fresh runs for r²SCAN+rVV10's bands found that state again. So the last ones each first repeated the run that gives the energy, in the DFT code, and began from its saved density, by checkpoint.read. Their times include that repeat, but their listed inputs have neither it nor that setting.", "A further r²SCAN+rVV10 start on the same structure and k-points, with the DFT code's light search for a lower state, ended 0.97 meV per atom higher, in another magnetic order. That search tries few states, and is no full test of this one's stability, so there may be a lower one, with other bands.", "The r²SCAN+rVV10 runs with spin–orbit coupling give no gap here, since they weren't set up from these bands."]}, "run_times": {"this_property": ["HSE06 single point with band energies, 2 runs (8 atoms, 45 k-points, bands at 8 k-points, spin-polarised): 6.1 to 35 min each on 16 vCPUs (Intel Xeon).", "PBEsol+U single point, 2 runs (8 atoms, 12 k-points, spin-polarised): 12 s to 1.9 min each on 4 vCPUs (Intel Xeon).", "PBEsol+U search for the lowest filling of the orbitals (8 atoms, 12 k-points, spin-polarised, light settings): 2.8 min on 4 vCPUs (Intel Xeon).", "Together these used 11 vCPU-hours."]}}